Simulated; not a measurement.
{"formula": "BiCu2Br6", "space_group": "P-1", "property": "magnetic ground state among collinear orders", "method": {"name": "r²SCAN+U+rVV10 (U = 3 eV on Cu)", "program": "dft", "known_error": "It can choose the wrong order, or give one to a crystal that really has none, and on three antiferromagnets of divalent Cu in our tests, r²SCAN with a U made the strongest coupling 1.3 to 1.9 times the measured one. Its competing phases and elements may have used any of our builds. Put on one zero, their energies agreed within 0.13 meV per atom in nine of ten, but about one magnetic run in fifty ended in another state."}, "notes": ["The moments are spins alone, and a site's is that within a sphere whose radius is about 0.4 of its atom's shortest bond.", "A label such as Br2 counts that element's sites, in the structure's order.", "The values with spin–orbit coupling rest on a further run, with no atom moved and the spins started along c. All the others leave it out.", "With a U, an order of the d orbitals can distort a crystal far more than it really does."], "caution": "Some of these results are doubtful; see the notes after them.", "values": {"magnetic_order": "antiferromagnetic", "kind_of_order_is_decided_in_this_method": true, "net_moment_μB_per_formula_unit": 0.0, "site_moments_μB": {"Cu": [0.26, -0.26], "Br2": [0.09, -0.09]}, "with_spin_orbit": {"sizes_of_spin_moments_μB": {"Cu": 0.26}}, "without_it_on_the_same_k_points": {"sizes_of_spin_moments_μB": {"Cu": 0.26}}, "list_of_orders_from_another_structure_or_filling": [{"order": "parallel spins", "energy_meV_per_magnetic_atom": 0}, {"order": "spins opposed in none of the Cu–Cu pairs at 3.03 Å, all at 6.58 Å and all at 7.83 Å", "energy_meV_per_magnetic_atom": 0.5}, {"order": "spins opposed in none of the Cu–Cu pairs at 3.03 Å, none at 6.58 Å and all at 7.83 Å", "energy_meV_per_magnetic_atom": 0.6}, {"order": "spins opposed in none of the Cu–Cu pairs at 3.03 Å, all at 6.58 Å and none at 7.83 Å", "energy_meV_per_magnetic_atom": 1.1}, {"order": "the ground state's order (spins opposed in half of the Cu–Cu pairs at 3.03 Å, none at 6.58 Å and half at 7.83 Å)", "energy_meV_per_magnetic_atom": 18.2}]}, "structure": {"cell": {"a": 3.964, "b": 7.626, "c": 9.126, "alpha": 78.33, "beta": 80.54, "gamma": 78.59}, "sites": [["Bi", "1a", 0, 0, 0], ["Cu", "2i", 0.2483, 0.6106, 0.3841], ["Br", "2i", 0.0887, 0.0975, 0.6776], ["Br", "2i", 0.2139, 0.5826, 0.658], ["Br", "2i", 0.3918, 0.271, 0.0227]], "relaxed_in": "r²SCAN+U+rVV10 (U = 3 eV on Cu)", "starting_structure": "a calculated one from the Alexandria database"}, "ground_state": {"method": "r²SCAN+U+rVV10", "program": "dft", "energy_above_hull_meV_per_atom": 46}, "notes_on_the_results": {"notes": ["By their coarse meshes of k-points, the list's energies can be several meV off.", "The runs in the list of orders had another structure, spin state or filling of the orbitals than the ground state, so their energies don't measure the coupling of its spins.", "The crystal's relaxation began in space group C2/m with 9 atoms in the primitive cell, and didn't keep that symmetry.", "Spins are opposed in all of the Cu–Cu pairs at 3.11 Å and in none at 3.15 Å. The spins form (110) layers 1.0 to 2.6 Å apart, two up and two down.", "This is the lowest state found from 17 collinear starts. The list's distances and energies, per Cu, are from rougher runs with fewer k-points, on the structure to which parallel spins first relaxed. With the two compared states relaxed and with the full k-points, this state lies 2.6 meV per Cu below parallel spins. The list leaves out further states, from +17.5 up.", "This order ends lower than in the list, after a relaxation that strains the crystal by up to 10.9% and shifts atoms by up to 0.56 Å.", "Parallel spins gain 34 meV per Cu by a distortion that changes the crystal's symmetry, to which an opposed order led, and the comparison allows for that.", "The electrons with a U may settle in several states, and this is the lowest that a search found in this cell. The orbitals with a U have less symmetry than the starting structure, and the atoms were free to follow.", "Where a spin is spread over several atoms, as here, the gap in r²SCAN+U+rVV10 was mostly from a tenth to nearly all of HSE06's in our tests."]}}